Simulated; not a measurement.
{"formula": "Bi14O20(SeO4)", "space_group": "P1", "property": "electric field gradients and quadrupole couplings", "method": {"name": "r²SCAN", "program": "dft", "known_error": "In our tests on 74 crystals, 83 quadrupole couplings of various elements lay typically 10% from the measured ones, and within 25% four times in five, though small ones can be far off."}, "notes": ["The gradients are for atoms at rest. Vzz is the tensor's principal value of largest size. A coupling is the size of eQVzz/h, for the isotope's tabulated quadrupole moment Q (Stone, IAEA, INDC(NDS)-0833, 2021, and for Bi arXiv:2503.19488). A site's number counts its element's sites in the structure's order. The gradients are calculated with harder PAW data than usual, which can change the gradients at elements other than Bi by about a tenth.", "Spin–orbit coupling is left out, which can move the gradients at and beside Bi. In our tests it moved some heavy elements' by next to nothing, and Bi's in Bi₂Se₃ by over half.", "The remaining notes are on the crystal's structure and ground state.", "With spin–orbit coupling a gap in r²SCAN is usually too narrow, so it needn't be nearer the real one than the gap without."], "caution": "Some of these results are doubtful; see the notes after them.", "structure": {"cell": {"a": 8.755, "b": 8.754, "c": 10.58, "alpha": 65.84, "beta": 65.64, "gamma": 89.68}, "sites": [["Bi", "1a", 0, 0, 0], ["Bi", "1a", 0.0261, 0.4923, 0.6618], ["Bi", "1a", 0.1148, 0.9327, 0.3511], ["Bi", "1a", 0.195, 0.4067, 0.9978], ["Bi", "1a", 0.2485, 0.8349, 0.6611], ["Bi", "1a", 0.3363, 0.3382, 0.3228], ["Bi", "1a", 0.4034, 0.8052, 0.0038], ["Bi", "1a", 0.5328, 0.7496, 0.3191], ["Bi", "1a", 0.5975, 0.2137, 0.9991], ["Bi", "1a", 0.6787, 0.7162, 0.6656], ["Bi", "1a", 0.7429, 0.1468, 0.3222], ["Bi", "1a", 0.8096, 0.6212, 0.9772], ["Bi", "1a", 0.9036, 0.0599, 0.6654], ["Bi", "1a", 0.9375, 0.5533, 0.3202], ["Se", "1a", 0.4727, 0.3047, 0.6339], ["O", "1a", 0.0068, 0.8783, 0.8196], ["O", "1a", 0.0722, 0.5804, 0.816], ["O", "1a", 0.0883, 0.3988, 0.4189], ["O", "1a", 0.1357, 0.7681, 0.1738], ["O", "1a", 0.1605, 0.0331, 0.5096], ["O", "1a", 0.2257, 0.7324, 0.5079], ["O", "1a", 0.2671, 0.2491, 0.6884], ["O", "1a", 0.2891, 0.2733, 0.1692], ["O", "1a", 0.349, 0.6495, 0.9065], ["O", "1a", 0.4697, 0.6052, 0.154], ["O", "1a", 0.4694, 0.9471, 0.1637], ["O", "1a", 0.4985, 0.4522, 0.6872], ["O", "1a", 0.5518, 0.1386, 0.7086], ["O", "1a", 0.5748, 0.387, 0.4425], ["O", "1a", 0.5854, 0.9028, 0.4181], ["O", "1a", 0.6457, 0.2768, 0.1508], ["O", "1a", 0.7072, 0.8192, 0.8223], ["O", "1a", 0.7678, 0.518, 0.8181], ["O", "1a", 0.7994, 0.7849, 0.1483], ["O", "1a", 0.8477, 0.1564, 0.9055], ["O", "1a", 0.8627, 0.9763, 0.5076], ["O", "1a", 0.9225, 0.6751, 0.5075], ["O", "1a", 0.9592, 0.0896, 0.1767], ["O", "1a", 0.9791, 0.4582, 0.1481]], "relaxed_in": "r²SCAN", "starting_structure": "a guess, made by putting other elements into another crystal's structure, and relaxing or resizing it with learned potentials"}, "values": {"sites": {"Bi1": {"Vzz_1e21_V_per_m2": -48.2, "asymmetry": 0.28, "Vzz_axis": "at 38° to its shortest bond (to O)", "isotope": "209Bi", "quadrupole_coupling_size_MHz": 491, "highest_NQR_line_MHz": 81.4}, "Bi2": {"Vzz_1e21_V_per_m2": -30.7, "asymmetry": 0.04, "Vzz_axis": "at 52° to its shortest bond (to O)", "isotope": "209Bi", "quadrupole_coupling_size_MHz": 313, "highest_NQR_line_MHz": 52.1}, "Bi3": {"Vzz_1e21_V_per_m2": -22.9, "asymmetry": 0.1, "Vzz_axis": "at 39° to its shortest bond (to O)", "isotope": "209Bi", "quadrupole_coupling_size_MHz": 234, "highest_NQR_line_MHz": 38.9}, "Bi4": {"Vzz_1e21_V_per_m2": -51.1, "asymmetry": 0.29, "Vzz_axis": "at 41° to its shortest bond (to O)", "isotope": "209Bi", "quadrupole_coupling_size_MHz": 521, "highest_NQR_line_MHz": 86.3}, "Bi5": {"Vzz_1e21_V_per_m2": -38.8, "asymmetry": 0.05, "Vzz_axis": "at 59° to its shortest bond (to O)", "isotope": "209Bi", "quadrupole_coupling_size_MHz": 396, "highest_NQR_line_MHz": 65.9}, "Bi6": {"Vzz_1e21_V_per_m2": -42.9, "asymmetry": 0.44, "Vzz_axis": "at 37° to its shortest bond (to O)", "isotope": "209Bi", "quadrupole_coupling_size_MHz": 438, "highest_NQR_line_MHz": 71.8}, "Bi7": {"Vzz_1e21_V_per_m2": -47.8, "asymmetry": 0.22, "Vzz_axis": "at 29° to its shortest bond (to O)", "isotope": "209Bi", "quadrupole_coupling_size_MHz": 488, "highest_NQR_line_MHz": 81.0}, "Bi8": {"Vzz_1e21_V_per_m2": -44.4, "asymmetry": 0.33, "Vzz_axis": "at 33° to its shortest bond (to O)", "isotope": "209Bi", "quadrupole_coupling_size_MHz": 453, "highest_NQR_line_MHz": 74.8}, "Bi9": {"Vzz_1e21_V_per_m2": -54.1, "asymmetry": 0.23, "Vzz_axis": "at 32° to its shortest bond (to O)", "isotope": "209Bi", "quadrupole_coupling_size_MHz": 552, "highest_NQR_line_MHz": 91.6}, "Bi10": {"Vzz_1e21_V_per_m2": -32.0, "asymmetry": 0.24, "Vzz_axis": "at 42° to its shortest bond (to O)", "isotope": "209Bi", "quadrupole_coupling_size_MHz": 327, "highest_NQR_line_MHz": 54.2}, "Bi11": {"Vzz_1e21_V_per_m2": -44.3, "asymmetry": 0.45, "Vzz_axis": "at 37° to its shortest bond (to O)", "isotope": "209Bi", "quadrupole_coupling_size_MHz": 452, "highest_NQR_line_MHz": 74.1}, "Bi12": {"Vzz_1e21_V_per_m2": -20.4, "asymmetry": 0.03, "Vzz_axis": "at 45° to its shortest bond (to O)", "isotope": "209Bi", "quadrupole_coupling_size_MHz": 208, "highest_NQR_line_MHz": 34.7}, "Bi13": {"Vzz_1e21_V_per_m2": -36.2, "asymmetry": 0.14, "Vzz_axis": "at 56° to its shortest bond (to O)", "isotope": "209Bi", "quadrupole_coupling_size_MHz": 369, "highest_NQR_line_MHz": 61.5}, "Bi14": {"Vzz_1e21_V_per_m2": -46.9, "asymmetry": 0.34, "Vzz_axis": "at 34° to its shortest bond (to O)", "isotope": "209Bi", "quadrupole_coupling_size_MHz": 479, "highest_NQR_line_MHz": 79.0}, "Se": {"Vzz_1e21_V_per_m2": -1.31, "asymmetry": 0.36}, "O1": {"Vzz_1e21_V_per_m2": -2.73, "asymmetry": 0.46, "isotope": "17O", "quadrupole_coupling_size_MHz": 1.69, "highest_NQR_line_MHz": 0.488}, "O2": {"Vzz_1e21_V_per_m2": -2.98, "asymmetry": 0.77, "isotope": "17O", "quadrupole_coupling_size_MHz": 1.84, "highest_NQR_line_MHz": 0.506}, "O3": {"Vzz_1e21_V_per_m2": 6.59, "asymmetry": 0.64, "isotope": "17O", "quadrupole_coupling_size_MHz": 4.08, "highest_NQR_line_MHz": 1.15}, "O4": {"Vzz_1e21_V_per_m2": 6.4, "asymmetry": 0.67, "isotope": "17O", "quadrupole_coupling_size_MHz": 3.96, "highest_NQR_line_MHz": 1.11}, "O5": {"Vzz_1e21_V_per_m2": -3.03, "asymmetry": 0.51, "isotope": "17O", "quadrupole_coupling_size_MHz": 1.88, "highest_NQR_line_MHz": 0.538}, "O6": {"Vzz_1e21_V_per_m2": -3.26, "asymmetry": 0.85, "isotope": "17O", "quadrupole_coupling_size_MHz": 2.02, "highest_NQR_line_MHz": 0.548}, "O7": {"Vzz_1e21_V_per_m2": 16.8, "asymmetry": 0.03, "isotope": "17O", "quadrupole_coupling_size_MHz": 10.4, "highest_NQR_line_MHz": 3.12}, "O8": {"Vzz_1e21_V_per_m2": 6.28, "asymmetry": 0.63, "isotope": "17O", "quadrupole_coupling_size_MHz": 3.88, "highest_NQR_line_MHz": 1.09}, "O9": {"Vzz_1e21_V_per_m2": 7.43, "asymmetry": 0.53, "isotope": "17O", "quadrupole_coupling_size_MHz": 4.6, "highest_NQR_line_MHz": 1.31}, "O10": {"Vzz_1e21_V_per_m2": 6.78, "asymmetry": 0.64, "isotope": "17O", "quadrupole_coupling_size_MHz": 4.19, "highest_NQR_line_MHz": 1.18}, "O11": {"Vzz_1e21_V_per_m2": 6.49, "asymmetry": 0.65, "isotope": "17O", "quadrupole_coupling_size_MHz": 4.01, "highest_NQR_line_MHz": 1.12}, "O12": {"Vzz_1e21_V_per_m2": 16.9, "asymmetry": 0.04, "isotope": "17O", "quadrupole_coupling_size_MHz": 10.5, "highest_NQR_line_MHz": 3.13}, "O13": {"Vzz_1e21_V_per_m2": 16.9, "asymmetry": 0.04, "isotope": "17O", "quadrupole_coupling_size_MHz": 10.5, "highest_NQR_line_MHz": 3.14}, "O14": {"Vzz_1e21_V_per_m2": 16.4, "asymmetry": 0.02, "isotope": "17O", "quadrupole_coupling_size_MHz": 10.2, "highest_NQR_line_MHz": 3.05}, "O15": {"Vzz_1e21_V_per_m2": 6.62, "asymmetry": 0.63, "isotope": "17O", "quadrupole_coupling_size_MHz": 4.1, "highest_NQR_line_MHz": 1.15}, "O16": {"Vzz_1e21_V_per_m2": 7.46, "asymmetry": 0.54, "isotope": "17O", "quadrupole_coupling_size_MHz": 4.62, "highest_NQR_line_MHz": 1.32}, "O17": {"Vzz_1e21_V_per_m2": -2.7, "asymmetry": 0.32, "isotope": "17O", "quadrupole_coupling_size_MHz": 1.67, "highest_NQR_line_MHz": 0.493}, "O18": {"Vzz_1e21_V_per_m2": -2.89, "asymmetry": 0.56, "isotope": "17O", "quadrupole_coupling_size_MHz": 1.79, "highest_NQR_line_MHz": 0.509}, "O19": {"Vzz_1e21_V_per_m2": 6.57, "asymmetry": 0.66, "isotope": "17O", "quadrupole_coupling_size_MHz": 4.06, "highest_NQR_line_MHz": 1.14}, "O20": {"Vzz_1e21_V_per_m2": 7.44, "asymmetry": 0.55, "isotope": "17O", "quadrupole_coupling_size_MHz": 4.61, "highest_NQR_line_MHz": 1.31}, "O21": {"Vzz_1e21_V_per_m2": -2.76, "asymmetry": 0.45, "isotope": "17O", "quadrupole_coupling_size_MHz": 1.71, "highest_NQR_line_MHz": 0.494}, "O22": {"Vzz_1e21_V_per_m2": -3.1, "asymmetry": 0.17, "isotope": "17O", "quadrupole_coupling_size_MHz": 1.92, "highest_NQR_line_MHz": 0.572}, "O23": {"Vzz_1e21_V_per_m2": 6.18, "asymmetry": 0.77, "isotope": "17O", "quadrupole_coupling_size_MHz": 3.82, "highest_NQR_line_MHz": 1.05}, "O24": {"Vzz_1e21_V_per_m2": 7.09, "asymmetry": 0.6, "isotope": "17O", "quadrupole_coupling_size_MHz": 4.39, "highest_NQR_line_MHz": 1.24}}}, "ground_state": {"method": "r²SCAN", "program": "dft", "energy_above_hull_meV_per_atom": 0, "magnetic_order": "none"}, "notes_on_the_results": {"notes": ["By Löwdin's projections, Bi1's p orbital along the axis of Vzz holds 0.69 electrons, and the two across it 0.53 each on average; Bi4's p orbital along the axis of Vzz holds 0.71 electrons, and the two across it 0.53 each on average; Bi9's p orbital along the axis of Vzz holds 0.70 electrons, and the two across it 0.53 each on average. These counts move charge from anions to cations, so they compare only between sites with like neighbours, and to about 0.03 electron. In our tests an imbalance of under 0.2 electron followed the gradient poorly.", "Where the asymmetry is near 1, Vzz's sign and axis say little.", "The remaining notes are on the crystal's structure and ground state.", "The ground state's band edges weren't searched for again with spin–orbit coupling, so its gap with that may be too wide.", "Without spin–orbit coupling, a wide gap in r²SCAN of an oxide of Bi is typically within about 10% of the measured edge of absorption."]}, "run_times": {"this_property": ["r²SCAN single point with electric field gradients (39 atoms, 72 k-points, 800 eV cutoff): 2.9 min on 16 vCPUs (AMD EPYC).", "r²SCAN single point (39 atoms, 72 k-points): 79 s on 16 vCPUs (AMD EPYC).", "Together these used 68 vCPU-minutes."]}}